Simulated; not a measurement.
{"formula": "MnNi4Pt5", "space_group": "Pmmm", "property": "magnetocrystalline anisotropy and orbital moments", "method": {"name": "r²SCAN with spin–orbit coupling, in the projected form, by second variation, summed by tetrahedra", "program": "dft", "known_error": "On 20 ferromagnetic metals in our tests, given their measured structures and orders, it had the measured easy direction for 16 and the anisotropy constant within a factor of two for 10, but another order can reverse its sign. r²SCAN has no unique form for spins that can tilt. On 60 random magnets with small cells, in the DFT code but with smearing, older PAW data and coarser k-meshes, the spin–orbit part in its multicollinear form, which we trust less, differed from the projected form's by a median of 21%, and had the other sign for 6. In the projected form, second variation came within 10% of self-consistent runs for 56 of the 58 of those that had both."}, "notes": ["The anisotropy is for 0 K, and includes the dipolar energy. We haven't tested the orbital moments against measurements.", "The remaining notes are on the crystal's structure and ground state.", "r²SCAN can give a metal moments that are too large, or that the real one lacks, and can choose the wrong order."], "caution": "Some of these results are doubtful; see the notes after them.", "values": {"anisotropy_constant_MJ_per_m3": 0.71, "anisotropy_energy_meV_per_magnetic_atom": 0.12, "easy_axis": "b", "hard_axis": "a", "direction_is_clear_of_the_k_point_error": true, "spin_magnetisation_T": 0.07, "orbital_moments_μB": {"spins along b": {"Mn": 0.035, "Ni1": 0.046, "Ni2": 0.052, "Pt1": 0.095, "Pt3": 0.08}, "spins along c": {"Mn": 0.048, "Ni1": 0.012, "Ni2": 0.016, "Pt1": 0.118, "Pt3": 0.112}}}, "structure": {"cell": {"a": 2.75, "b": 3.571, "c": 13.681}, "sites": [["Mn", "1a", 0, 0, 0], ["Ni", "2q", 0, 0, 0.2072], ["Ni", "2q", 0, 0, 0.4023], ["Pt", "1h", 0.5, 0.5, 0.5], ["Pt", "2t", 0.5, 0.5, 0.1051], ["Pt", "2t", 0.5, 0.5, 0.303]], "relaxed_in": "r²SCAN", "starting_structure": "a calculated one from the Alexandria database"}, "ground_state": {"method": "r²SCAN", "program": "dft", "energy_above_hull_meV_per_atom": 32, "magnetic_order": "ferrimagnetic", "kind_of_order_is_decided_in_this_method": false}, "notes_on_the_results": {"notes": ["In the calculated order, spins are parallel out to 2.75 Å, and opposed in all of the Mn–Ni1 pairs at 2.83 Å and in none of the Mn–Mn pairs at 3.57 Å. An element's sites are numbered as they come in the structure. The real crystal's pattern can be another.", "Spin–orbit coupling is added to the collinear state by second variation. In r²SCAN the spin moments within atomic spheres are Mn −3.95, Ni1 0.98, Ni2 0.98, Pt1 0.41, Pt3 0.36 μB. The magnetic atoms are taken to be those of Mn, Ni1 and Ni2.", "The easiest direction is b. Spins along c cost 0.119 meV per magnetic atom more, and along a, the hardest, 0.498. The barrier between the first two is K = 0.71 MJ/m³, to within about 0.27 from the k-points and how they are summed.", "In meV per magnetic atom, the energy along c less that along b is made of −0.017 from spin–orbit coupling in second variation with smearing, +0.089 from removing the smearing and +0.046 from the dipolar fields between the atoms (without a sample's shape). Half the change in each element's spin–orbit energy is Mn −0.057, Ni +0.598, Pt −0.538. That splits what two elements cause together equally between them, and would add up to the first part if second order were exact. The shares leave out what removing the smearing adds, so they are at best a rough guide to which element causes the anisotropy.", "Orbital moments are means over a site's atoms, projected on orthogonalised (Löwdin) atomic orbitals, in second variation, and positive where parallel to the atom's spin.", "The anisotropy field 2|K|/M would be 26.8 T and the hardness 14.23, but no field, magnetic hardness or energy product is given as a value where μ₀M is under 0.2 T.", "The elements' parts nearly cancel, so second variation may be far off a self-consistent result.", "The dipolar part is summed over the spin density of the run without spin–orbit coupling. It leaves out each atom's field on itself, taking an atom to be all the points that lie nearest to it.", "In its projected form, r²SCAN sees the spin density only along the direction that is being tested, so a tilt of the spins away from that direction has no exchange field.", "By the DFT code's own check, the state without spin–orbit coupling may be unstable. No lower one was sought, and it could have another anisotropy.", "The finest k-mesh has 7,560 points. The directions' energies are summed on it by tetrahedra, which have no smearing but converge more slowly with the k-mesh. The density, the spin and orbital moments and the elements' shares have a Gaussian smearing of 0.1 eV. The PAW data and the cutoff, of 627 eV, are the defaults of the DFT code.", "The remaining notes are on the crystal's structure and ground state.", "The magnetic order is undecided, since the lowest states are too close to rank with confidence."]}, "run_times": {"this_property": ["r²SCAN single point (10 atoms, 280 k-points, spin-polarised): 84 s on 8 vCPUs (Intel Xeon).", "NumPy and SciPy, dipolar sum over the spin density: 9 s on 8 vCPUs (Intel Xeon).", "r²SCAN single point with force-theorem magnetic anisotropy, continued from the converged state, 2 runs (10 atoms, 280 k-points, spin-polarised): 7.5 min (2,240-point k-mesh for the non-self-consistent bands) and 11 min (7,560-point k-mesh for the non-self-consistent bands) on 8 vCPUs (Intel Xeon).", "Together these used 2.6 vCPU-hours."]}}